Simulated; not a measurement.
{"formula": "Ni2NbSn", "space_group": "Fm-3m", "property": "formation and cohesive energy", "units": {"formation energy": "eV per atom", "cohesive energy": "eV per atom"}, "notes": ["The measured volume is a single paper's, mostly at room temperature, and other papers' can differ from it by 1 or 2%.", "These energies are for 0 K, without zero-point motion, and without spin–orbit coupling unless their method names it.", "The starting structure is a measured one from the Crystallography Open Database, with 4 atoms in the primitive cell.", "A method without structure_from relaxed the crystal itself. Its time sums all of its runs on this crystal, with any search of magnetic orders. A method with structure_from starts from that ground state, whose runs its time leaves out, and so does one with relaxed_again_from, which then relaxes the crystal by its own method. Runs on elements and free atoms, which many crystals share, are mostly left out too. Machines differ, so like runs' times can differ severalfold. K-points are counted before symmetry."], "notes_on_several_methods": [{"methods": ["r²SCAN", "r²SCAN+D3", "r²SCAN+D4", "r²SCAN, corrected for spin–orbit coupling"], "note": "r²SCAN puts grey tin, the reference for Sn, too far below white tin, so a metal's formation energy can be about 0.1 eV too high for each Sn atom."}, {"methods": ["B3LYP", "HSE06", "HSE06+D3", "HSEsol", "PBE0", "r²SCAN0", "r²SCANh", "HSE06, corrected for spin–orbit coupling"], "note": "Elemental Ni's magnetic order and energy are in doubt, since its d orbitals have several states. In our tests in HSE06, a ferromagnet of lower symmetry lay 0.05 eV per atom below the cubic one that was compared."}], "calculated": {"the local density approximation": [{"method": "LDA", "program": "our DFT code", "notes": ["Its PAW files were made for PBE, and in tests two programs' LDA formation energies typically differed by 0.01 eV per atom, and by 0.02 in oxides."], "values": {"formation energy": -0.246}, "volume_above_measured_percent": -5.5, "vCPU_hours": 0.089, "longest_run": "Our DFT code, LDA single point (8 atoms, 256 k-points, spin-polarised, light settings): 12 s on 4 vCPUs (Intel Xeon)"}], "GGAs": [{"method": "AM05", "program": "VASP 6.6.1", "values": {"formation energy": -0.252}, "volume_above_measured_percent": -3.2}, {"method": "BLYP", "program": "our DFT code", "values": {"formation energy": -0.073}, "volume_above_measured_percent": 5.9, "vCPU_hours": 0.086, "longest_run": "Our DFT code, BLYP single point (8 atoms, 256 k-points, spin-polarised, light settings): 13 s on 4 vCPUs (Intel Xeon)"}, {"method": "PBE", "program": "our DFT code", "values": {"formation energy": -0.197}, "volume_above_measured_percent": 1.0, "vCPU_hours": 0.084, "longest_run": "Our DFT code, PBE single point (8 atoms, 256 k-points, spin-polarised, light settings): 16 s on 4 vCPUs (Intel Xeon)"}, {"method": "PBEsol", "program": "our DFT code", "values": {"formation energy": -0.237}, "volume_above_measured_percent": -2.9, "vCPU_hours": 0.087, "longest_run": "Our DFT code, PBEsol relaxation (4 atoms, 15×15×15 k-mesh, 4 steps): 17 s on 4 vCPUs (Intel Xeon)"}, {"method": "revPBE", "program": "our DFT code", "values": {"formation energy": -0.181}, "volume_above_measured_percent": 2.6, "vCPU_hours": 0.086, "longest_run": "Our DFT code, revPBE single point (8 atoms, 256 k-points, spin-polarised, light settings): 12 s on 4 vCPUs (Intel Xeon)"}, {"method": "RPBE", "program": "our DFT code", "values": {"formation energy": -0.174}, "volume_above_measured_percent": 3.3, "vCPU_hours": 0.084, "longest_run": "Our DFT code, RPBE single point (8 atoms, 256 k-points, spin-polarised, light settings): 15 s on 4 vCPUs (Intel Xeon)"}], "GGAs with dispersion forces": [{"method": "BEEF-vdW", "program": "VASP 6.6.1", "values": {"formation energy": -0.192}, "volume_above_measured_percent": 2.2}, {"method": "optB86b-vdW", "program": "VASP 6.6.1", "values": {"formation energy": -0.221}, "volume_above_measured_percent": -1.0}, {"method": "optB88-vdW", "program": "VASP 6.6.1", "values": {"formation energy": -0.189}, "volume_above_measured_percent": 0.7}, {"method": "PBE+D3", "program": "our DFT code", "values": {"formation energy": -0.244}, "volume_above_measured_percent": -2.4, "vCPU_hours": 0.084, "longest_run": "Our DFT code, PBE+D3 relaxation (4 atoms, 15×15×15 k-mesh, 4 steps): 14 s on 4 vCPUs (Intel Xeon)"}, {"method": "rev-vdW-DF2", "program": "VASP 6.6.1", "values": {"formation energy": -0.219}, "volume_above_measured_percent": -0.8}, {"method": "revPBE+D3", "program": "our DFT code", "values": {"formation energy": -0.264}, "volume_above_measured_percent": -3.9, "vCPU_hours": 0.073, "longest_run": "Our DFT code, revPBE+D3 relaxation (4 atoms, 16×16×16 k-mesh, 4 steps): 10 s on 4 vCPUs (Intel Xeon)"}, {"method": "rVV10", "program": "VASP 6.6.1", "values": {"formation energy": -0.164}, "volume_above_measured_percent": 2.9}, {"method": "vdW-DF-cx", "program": "VASP 6.6.1", "values": {"formation energy": -0.236}, "volume_above_measured_percent": -2.3}, {"method": "vdW-DF2", "program": "VASP 6.6.1", "values": {"formation energy": -0.054}, "volume_above_measured_percent": 8.8}, {"method": "vdW-DF3-opt2", "program": "VASP 6.6.1", "values": {"formation energy": -0.219}, "volume_above_measured_percent": -1.0}], "meta-GGAs": [{"method": "LAK", "program": "VASP 6.6.1", "values": {"formation energy": -0.1}, "volume_above_measured_percent": 3.4}, {"method": "MS2", "program": "VASP 6.6.1", "values": {"formation energy": -0.244}, "volume_above_measured_percent": -2.5}, {"method": "r²SCAN", "program": "our DFT code", "values": {"formation energy": -0.197, "cohesive energy": 4.95}, "volume_above_measured_percent": -1.5, "vCPU_hours": 0.1, "longest_run": "Our DFT code, r²SCAN relaxation (4 atoms, 15×15×15 k-mesh, 4 steps): 17 s on 4 vCPUs (Intel Xeon)"}, {"method": "r²SCAN", "program": "VASP 6.6.1", "values": {"formation energy": -0.192, "cohesive energy": 4.91}, "volume_above_measured_percent": -1.4}, {"method": "r²SCAN+D3", "program": "our DFT code", "values": {"formation energy": -0.226}, "volume_above_measured_percent": -2.9, "vCPU_hours": 0.094, "longest_run": "Our DFT code, r²SCAN+D3 single point (8 atoms, 256 k-points, spin-polarised, light settings): 15 s on 4 vCPUs (Intel Xeon)"}, {"method": "r²SCAN+D4", "program": "our DFT code", "values": {"formation energy": -0.213}, "volume_above_measured_percent": -2.2, "vCPU_hours": 0.083, "longest_run": "Our DFT code, r²SCAN+D4 relaxation (4 atoms, 15×15×15 k-mesh, 4 steps): 11 s on 4 vCPUs (Intel Xeon)"}, {"method": "r²SCAN+rVV10", "program": "our DFT code", "values": {"formation energy": -0.224, "cohesive energy": 5.24}, "volume_above_measured_percent": -2.4, "vCPU_hours": 0.12, "longest_run": "Our DFT code, r²SCAN+rVV10 relaxation (4 atoms, 9×9×9 k-mesh, 5 steps): 10 s on 4 vCPUs (Intel Xeon)"}, {"method": "r²SCAN+rVV10, corrected for spin–orbit coupling", "program": "our DFT code", "structure_from": "r²SCAN+rVV10", "spin_orbit_shift_from": {"formation energy": "r²SCAN+rVV10+SOC in our DFT code"}, "values": {"formation energy": -0.223}, "vCPU_hours": 0.027, "longest_run": "Our DFT code, r²SCAN+rVV10+SOC single point with density of states (4 atoms, 13×13×13 k-mesh): 6 s on 16 vCPUs (AMD EPYC)"}, {"method": "r²SCAN, corrected for spin–orbit coupling", "program": "our DFT code", "structure_from": "r²SCAN", "spin_orbit_shift_from": {"formation energy": "r²SCAN+SOC in our DFT code"}, "values": {"formation energy": -0.196}, "vCPU_hours": 0.027, "longest_run": "Our DFT code, r²SCAN+SOC single point with density of states (4 atoms, 13×13×13 k-mesh): 6 s on 16 vCPUs (AMD EPYC)"}], "hybrid functionals": [{"method": "B3LYP", "program": "our DFT code", "values": {"formation energy": -0.196}, "volume_above_measured_percent": 1.8, "vCPU_hours": 1.0, "longest_run": "Our DFT code, B3LYP relaxation (4 atoms, 7×7×7 k-mesh, 5 steps): 79 s on 16 vCPUs (AMD EPYC)"}, {"method": "HSE06", "program": "our DFT code", "values": {"formation energy": -0.285}, "volume_above_measured_percent": -2.3, "vCPU_hours": 0.64, "longest_run": "Our DFT code, HSE06 relaxation (4 atoms, 7×7×7 k-mesh, 4 steps): 39 s on 16 vCPUs (AMD EPYC)", "notes_on_the_results": {"notes": ["Its formation energy is from fcc Ni (space group Fm-3m, antiferromagnetic in the lowest state that our search found in HSE06, unlike the real metal), bcc Nb (space group Im-3m) and grey Sn (space group Fd-3m)."]}}, {"method": "HSE06+D3", "program": "our DFT code", "values": {"formation energy": -0.39}, "volume_above_measured_percent": -6.5, "vCPU_hours": 0.9, "longest_run": "Our DFT code, HSE06+D3 relaxation (4 atoms, 7×7×7 k-mesh, 5 steps): 77 s on 16 vCPUs (AMD EPYC)"}, {"method": "HSEsol", "program": "our DFT code", "values": {"formation energy": -0.335}, "volume_above_measured_percent": -4.7, "vCPU_hours": 0.94, "longest_run": "Our DFT code, HSEsol relaxation (4 atoms, 7×7×7 k-mesh, 5 steps): 84 s on 16 vCPUs (Intel Xeon)"}, {"method": "PBE0", "program": "our DFT code", "values": {"formation energy": -0.301}, "volume_above_measured_percent": -2.3, "vCPU_hours": 1.3, "longest_run": "Our DFT code, PBE0 single point (4 atoms, 7×7×7 k-mesh, spin-polarised): 79 s on 16 vCPUs (Intel Xeon)", "notes_on_the_results": {"notes": ["Its formation energy is from fcc Ni (space group Fm-3m, antiferromagnetic in the lowest state that our search found in PBE0, unlike the real metal), bcc Nb (space group Im-3m) and grey Sn (space group Fd-3m)."]}}, {"method": "r²SCAN0", "program": "our DFT code", "values": {"formation energy": -0.212}, "volume_above_measured_percent": -3.6, "vCPU_hours": 1.1, "longest_run": "Our DFT code, r²SCAN0 relaxation (4 atoms, 7×7×7 k-mesh, 5 steps): 75 s on 16 vCPUs (AMD EPYC)", "notes_on_the_results": {"notes": ["Its formation energy is from fcc Ni (space group Fm-3m, antiferromagnetic in the lowest state that our search found in r²SCAN0, unlike the real metal), bcc Nb (space group Im-3m) and grey Sn (space group Fd-3m)."]}}, {"method": "r²SCANh", "program": "our DFT code", "values": {"formation energy": -0.239}, "volume_above_measured_percent": -2.4, "vCPU_hours": 0.68, "longest_run": "Our DFT code, r²SCANh single point (4 atoms, 7×7×7 k-mesh, spin-polarised): 46 s on 16 vCPUs (Intel Xeon)"}, {"method": "HSE06, corrected for spin–orbit coupling", "program": "our DFT code", "structure_from": "HSE06", "spin_orbit_shift_from": {"formation energy": "r²SCAN+SOC in our DFT code"}, "values": {"formation energy": -0.285}, "vCPU_hours": 0.022, "longest_run": "Our DFT code, r²SCAN+SOC single point with density of states (4 atoms, 13×13×13 k-mesh): 5 s on 16 vCPUs (AMD EPYC)", "notes_on_the_results": {"notes": ["Its formation energy is from fcc Ni (space group Fm-3m, antiferromagnetic in the lowest state that our search found in HSE06, unlike the real metal), bcc Nb (space group Im-3m) and grey Sn (space group Fd-3m)."]}}]}, "without_a_value": [{"methods": ["PBE+U in our DFT code"], "why": "Our set-up doesn't run it: PBE+U's Hubbard U and elements' energies were fitted to oxides, and don't hold in an alloy."}, {"methods": ["SCAN in VASP"], "why": "Our set-up doesn't run it."}, {"methods": ["revTPSS in VASP"], "why": "Our set-up doesn't run it."}, {"methods": ["OFR2 in VASP"], "why": "It gave no result. The electrons did not reach self-consistency."}]}